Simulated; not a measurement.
{"formula": "Ba2VO4", "space_group": "P2_1/c", "property": "relaxed structure and formation energy", "method": {"name": "r²SCAN+U (U = 1 eV on V)", "program": "dft", "known_error": "On oxides and halides with a U in our tests, it missed measured formation enthalpies by 0.03 eV per atom and volumes by 1% on average. Its competing phases and elements may have used one too. Put on one zero, their energies agreed within 0.13 meV per atom in nine of ten, but about one magnetic run in fifty ended in another state."}, "notes": ["The hull is built from a list of measured and predicted phases of these elements, in the same method. Most of those were relaxed by a learned potential and then loosely by DFT, which in a few left the potential's cell as it was.", "The energies of the metals with a U, and of O₂, F₂ and Cl₂, each have a shift that is fitted to measured formation enthalpies.", "A label such as Ba1 counts that element's sites, in the structure's order.", "The formation energy is relative to bcc Ba, V's fitted energy and O₂'s fitted energy.", "In our tests on six oxides and oxyhalides of Ti or V with one d electron, the gap in r²SCAN with a U was 0.1 to 0.7 eV too narrow in three, but about 0.8 too wide in the three whose measured gaps are only 0.1 to 0.2 eV.", "r²SCAN+U can choose the wrong magnetic order, or give one to a crystal that really has none.", "A U can give moments to a compound with one d electron that really has none, as it does the metal SrVO₃, and VO₂, whose ions really pair."], "caution": "Some of these results are doubtful; see the notes after them.", "structure": {"cell": {"a": 6.129, "b": 7.69, "c": 11.643, "beta": 117.85}, "sites": [["Ba", "4e", 0.0266, 0.0043, 0.3029], ["Ba", "4e", 0.3154, 0.6564, 0.575], ["V", "4e", 0.3401, 0.2193, 0.5816], ["O", "4e", 0.1421, 0.178, 0.1353], ["O", "4e", 0.2467, 0.1739, 0.9268], ["O", "4e", 0.2905, 0.5078, 0.0825], ["O", "4e", 0.3358, 0.7407, 0.3316]], "relaxed_in": "r²SCAN+U (U = 1 eV on V)", "before_relaxation": {"source": "a guess, made by putting other elements into another crystal's structure, and relaxing or resizing it with learned potentials", "space_group": "Pna2_1", "cell": {"a": 7.64, "b": 10.614, "c": 5.967}, "sites": [["Ba", "4a", 0.0007, 0.1978, 0], ["Ba", "4a", 0.1473, 0.5706, 0.0066], ["V", "4a", 0.2138, 0.9224, 0.013], ["O", "4a", 0.0164, 0.0807, 0.5502], ["O", "4a", 0.1787, 0.5766, 0.5134], ["O", "4a", 0.1968, 0.3567, 0.7661], ["O", "4a", 0.206, 0.3496, 0.2658]]}}, "values": {"formation_energy_eV_per_atom": -2.958, "energy_above_hull_meV_per_atom": 0, "band_gap_eV": 1.14, "gap_is_direct": false, "least_direct_gap_eV": 1.18, "density_g_per_cm3": 5.33, "volume_Å3_per_atom": 17.33, "magnetic_order": "antiferromagnetic", "kind_of_order_is_decided_in_this_method": false, "net_moment_μB_per_formula_unit": 0.0, "dimensions_of_bonding": 3, "is_polar": false, "nearest_neighbours_Å": {"V–O": 1.77, "Ba–O": 2.59}, "neighbours": {"Ba1": "8 O at 2.69 to 2.93 Å", "Ba2": "8 O (7 at 2.59 to 3.04 and 1 at 3.44 Å) and 1 V at 3.36 Å [2 more O at 3.59 to 3.68 Å]", "V": "4 O (1 at 1.77, 2 at 1.79 and 1 at 1.81 Å) [VO₄ tetrahedron, angles 101 to 119°]", "O1 and O4": "1 V at 1.79 Å and 4 Ba at 2.69 to 3.04 Å", "O2": "1 V at 1.81 Å and 5 Ba (4 at 2.70 to 2.99 and 1 at 3.44 Å)", "O3": "1 V at 1.77 Å and 3 Ba (1 at 2.59, 1 at 2.82 and 1 at 2.88 Å)"}, "shortest_distances_of_other_pairs_Å": {"Ba–V": 3.34, "Ba–Ba": 3.88}, "lowest_mixture_of_other_formulas": [{"formula": "Ba3VO5", "space_group": "P4/ncc", "share_of_atoms": 0.571, "formation_energy_eV_per_atom": -2.941, "structure_is_by_analogy": true}, {"formula": "Ba3V2O8", "space_group": "R-3m", "share_of_atoms": 0.413, "formation_energy_eV_per_atom": -3.077, "structure_is_from": "the Materials Project"}, {"formula": "V", "share_of_atoms": 0.016}], "energy_above_that_mixture_meV_per_atom": -8}, "notes_on_the_results": {"notes": ["DFT reaches this structure both by itself and after a learned potential has taken the relaxation's first steps. No distortion of lower symmetry was looked for, except any that an order of spins or orbitals brings, so the crystal may be unstable against one.", "The lowest orders that were compared lie within 1 meV per magnetic atom of each other, so in this method the crystal would order only below about 10 K, if at all, unless other pairs of spins couple more strongly.", "The crystal's relaxation began in space group Pna2_1 with 28 atoms in the primitive cell, and didn't keep that symmetry.", "Through its 8 O, Ba1 shares faces with 6 Ba, edges with 1 Ba and 2 V, and corners with 4 Ba and 4 V. Through its 8 O, Ba2 shares faces with 5 Ba, edges with 1 Ba and 3 V, and corners with 8 Ba and 2 V. Through its 4 O, V shares edges with 5 Ba, and corners with 6 Ba.", "Another structure of this formula, one built by analogy with a form of Ba₂CrO₄, in space group Pnma, lies 6 meV per atom above the crystal.", "The relaxed crystal is itself among the listed phases, one from the Materials Project, and the Materials Project or the COD lists a sample in that entry's space group, which needn't be the relaxed crystal's.", "The lowest calculated mixture of competing phases rests on the fitted energy of V, with which that metal's compounds are usually off by 0.1 eV for each of its atoms, and seldom by over 0.3. Alloys and other metal-rich compounds of V are left out in r²SCAN+U, and one of them might lower the mixture.", "The magnetic order is undecided, since the lowest states are too close to rank with confidence.", "The gap depends on the order: in r²SCAN+U and on the same k-points, another state, with a net moment of 1.0 μB per formula unit, has a gap that is 0.13 eV narrower.", "Occupations of the d shells' natural orbitals, out of 1 for each spin, with U = 1 eV on V: V, majority 0.96, 0.34, 0.29, 0.28, 0.26 and minority 0.30, 0.27 × 2, 0.22, 0.17.", "The electrons with a U may settle in several states, and this is the lowest that a search found in this cell.", "The band gap is indirect, from the zone-boundary point k = (0.5, 0.5, −0.5) to the zone-boundary point k = (0.5, 0, −0.5). The least direct gap lies at the zone-boundary point k = (0.5, 0, −0.5). Here k is in the reciprocal axes of the conventional cell."]}, "run_times": {"relaxation_and_ground_state": ["The learned potential PET-OMat, first guess at the structure, which DFT may not use (28 atoms): 10 s on 4 vCPUs (AMD EPYC).", "r²SCAN+U single point, 8 runs (28 atoms): from 23 s (24 k-points, light settings) to 76 s (24 k-points, spin-polarised) on 4 vCPUs (AMD EPYC), summing to 7.0 min.", "r²SCAN+U single point, 52 runs (spin-polarised): from 13 s (28 atoms, 24 k-points) to 2.9 min (28 atoms, 90 k-points) on 16 vCPUs, summing to 43 min.", "r²SCAN+U search for the lowest filling of the orbitals, 4 runs (28 atoms, spin-polarised, light settings): from 57 s (6 k-points) to 4.1 min (8 k-points) on 4 vCPUs (AMD EPYC), summing to 11 min.", "r²SCAN+U relaxation, 15 runs (spin-polarised): from 27 s (28 atoms, 24 k-points, 4 steps) to 6.8 min (56 atoms, 12 k-points, 17 steps) on 16 vCPUs (AMD EPYC), summing to 26 min.", "r²SCAN+U single point with band energies, 2 runs (28 atoms, 90 k-points, spin-polarised): 98 s (bands at 36 k-points) and 2.2 min (bands at 75 k-points) on 16 vCPUs (AMD EPYC).", "Together these used 21 vCPU-hours."]}}